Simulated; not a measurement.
{"formula": "Al2Se2S", "space_group": "C2/m", "property": "lattice thermal conductivity", "of": {"temperature_K": 600}, "method": {"name": "the phonons' Boltzmann equation with three-phonon, four-phonon and isotope scattering, and wave-like tunnelling between branches, on forces from r²SCAN+rVV10", "program": "The DFT code, phono3py 4.13 and FourPhonon 1.3, with our own scripts for the force constants", "known_error": "In our test of r²SCAN+rVV10 near 300 K on 14 crystals of layers or chains, and none of molecules, it was typically a factor of 1.4 from the measured value, and mostly too high."}, "notes": ["The crystal is taken as perfectly ordered, and any mixing of its elements on one kind of site, as in a solid solution, would usually lower the conductivity, and greatly if their masses differ widely.", "The conductivity is a mean over directions, for the perfect lattice as it is at 0 K, whether or not that survives to this temperature.", "The force constants were fitted to the forces in 142 randomly displaced supercells, with Born charges found by perturbation theory with r²SCAN.", "The strongest bonds set the cubic forces' share, which says little of a loosely held atom.", "The carriers' medians are weighted by the heat that each mode carries, and that of the free path needn't be the product of the other two. These medians follow whichever modes still carry the heat, so more scattering can raise them.", "Branches are counted from the lowest at each wavevector.", "The phonons' mesh has 918 wavevectors, and a listed mode's share of the heat is that of all its equivalent wavevectors together. The modes nearest Γ also stand for the longer waves that the mesh misses, so their shares, and those of the lowest frequencies, depend on the mesh.", "Tunnelling between branches is in the conductivity, and is left out of the shares of the heat and of the medians.", "An element's sites are numbered in the order in which the structure lists them.", "Wavevectors q are in the reciprocal axes of the conventional cell.", "The remaining notes are on the crystal's structure and ground state.", "The gap in r²SCAN+rVV10 is typically 20 to 30% too narrow, by our tests."], "caution": "Some of these results are doubtful; see the notes after them.", "values": {"conductivity_W_per_m_K": 2.6, "conductivity_by_axis_W_per_m_K": {"a": null, "b": 3.8, "c": null}, "isotopically_pure_conductivity_W_per_m_K": 2.6, "conductivity_in_100_nm_grains_W_per_m_K": 2.0, "frequency_below_which_heat_is_carried_in_100_nm_grains_cm-1": {"50%": 60, "90%": 130}, "percent_of_heat_by_the_lowest_three_branches_in_100_nm_grains": 63, "lattice_thermal_diffusivity_mm2_per_s": 1.4, "isochoric_heat_capacity_MJ_per_m3_K": 1.77, "heat_carriers": {"median_free_path_nm": 24, "median_speed_km_per_s": 2.7, "median_lifetime_ps": 7.9, "percent_of_heat_capacity_that_carries_half_the_heat": 0.91}, "frequency_below_which_heat_is_carried_cm-1": {"50%": 43, "90%": 118}, "percent_of_heat_by_frequency_cm-1": {"0 to 20": 13, "20 to 40": 28, "40 to 60": 20, "60 to 80": 15, "80 to 100": 8, "100 to 120": 7, "120 to 140": 3, "140 to 160": 2, "over 160": 5}, "percent_of_heat_by_branch": {"1": 18, "2": 27, "3": 26, "4": 7, "5": 4, "6": 2, "7 to 30": 15}, "modes_that_carry_the_most_heat": [{"branch": 3, "at": "q = (0, 0, 1/9)", "equivalent_wavevectors": 2, "frequency_cm-1": 33, "speed_km_per_s": 5.5, "lifetime_ps": 33, "percent_of_heat": 3.4}, {"branch": 3, "at": "q = (1/3, 0, 1/9)", "equivalent_wavevectors": 2, "frequency_cm-1": 33, "speed_km_per_s": 5.3, "lifetime_ps": 30, "percent_of_heat": 2.4}, {"branch": 3, "at": "q = (1/3, 0, −1/9)", "equivalent_wavevectors": 2, "frequency_cm-1": 34, "speed_km_per_s": 5.3, "lifetime_ps": 27, "percent_of_heat": 2.2}, {"branch": 3, "at": "q = (1/3, 1/17, 0)", "equivalent_wavevectors": 4, "frequency_cm-1": 34, "speed_km_per_s": 5.2, "lifetime_ps": 11, "percent_of_heat": 1.6}, {"branch": 2, "at": "q = (0, 1/17, 0)", "equivalent_wavevectors": 2, "frequency_cm-1": 14, "speed_km_per_s": 2.8, "lifetime_ps": 62, "percent_of_heat": 1.5}, {"branch": 3, "at": "q = (0, 1/17, 1/9)", "equivalent_wavevectors": 4, "frequency_cm-1": 40, "speed_km_per_s": 4.8, "lifetime_ps": 11, "percent_of_heat": 1.4}, {"branch": 2, "at": "q = (0, 0, 1/9)", "equivalent_wavevectors": 2, "frequency_cm-1": 16, "speed_km_per_s": 2.7, "lifetime_ps": 54, "percent_of_heat": 1.4}, {"branch": 1, "at": "q = (1/3, 1/17, 0)", "equivalent_wavevectors": 4, "frequency_cm-1": 15, "speed_km_per_s": 2.6, "lifetime_ps": 32, "percent_of_heat": 1.2}], "heat_capacity_weighted_anharmonic_linewidth_percent_of_frequency": 6.8, "cubic_forces_at_classical_thermal_displacements_percent_of_harmonic": 24, "four_phonon_percent_of_heat_carrying_phonons_scattering": 12, "tunnelling_percent_of_conductivity": 11}, "structure": {"cell": {"a": 19.675, "b": 3.666, "c": 6.293, "beta": 89.26}, "sites": [["Al", "4i", 0.1229, 0, 0.4085], ["Al", "4i", 0.333, 0, 0.0154], ["Se", "4i", 0.1133, 0, 0.7786], ["Se", "4i", 0.4343, 0, 0.7489], ["S", "4i", 0.2192, 0, 0.1977]], "relaxed_in": "r²SCAN+rVV10", "starting_structure": "a calculated one from the Alexandria database"}, "ground_state": {"method": "r²SCAN+rVV10", "program": "dft", "energy_above_hull_meV_per_atom": 58, "magnetic_order": "none"}, "notes_on_the_results": {"notes": ["The lowest value by direction isn't settled, since much of it is tunnelling between modes, which this method overestimates across weakly bound layers or chains. So only the highest counts as a value.", "The conductivity would be 14% higher without four-phonon scattering, and 2% lower in the relaxation-time approximation.", "Our own correction for the longest sound waves, which phono3py's mesh samples poorly, gives 10% of the conductivity.", "The grains' walls are taken to scatter every phonon. The conductivity in grains includes 0.27 W/(m K) of tunnelling, which was calculated again with the walls' scattering added to the modes' widths.", "Tunnelling isn't calculated again for the mean values without four-phonon scattering and with one isotope of each element, but is held at 0.27 W/(m K).", "By the fitted force constants, the lowest optical mode at Γ is 41 cm⁻¹, moving the atoms mostly along c, with 75% of its kinetic energy on Se (47% on Se2 and 28% on Se1) and 20% on Al (14% on Al1); and the lowest mode of the waves that double the cell, at the zone-boundary point q = (1, 0, 0), is 11 cm⁻¹, moving the atoms mostly along c, with 63% of its kinetic energy on Se (33% on Se1 and 30% on Se2), 23% on Al (12% on Al2 and 11% on Al1) and 14% on S. Under 40 cm⁻¹ the fit can be off by tens of cm⁻¹, and can hide a weak instability. A mode can be low because its atoms are heavy, so these shares needn't show which atom is held most loosely.", "At 600 K its phonons are strongly damped. Heat then also shifts their frequencies, which is left out, and can change the value by a third or more.", "In its harmonic spectrum, by frozen waves, a mode at Γ or on the zone's boundary is too soft, beside the calculation's noise, to be sure of its frequency or that it's real."]}, "run_times": {"this_property": ["Drawing of randomly displaced supercells: 1 s on 4 vCPUs (Intel Xeon).", "r²SCAN+rVV10 single point, 146 runs: from 4 s (30 atoms, 10 k-points) to 41 s (50 atoms, 10 k-points) on 16 vCPUs, summing to 26 min.", "r²SCAN DFPT permittivity and Born charges with their ground state (10 atoms, 60 k-points, further k-points of its own for the field's response): 14 s on 16 vCPUs (AMD EPYC).", "phono3py and FourPhonon, phonon Boltzmann transport with three-phonon scattering and randomly sampled four-phonon processes, after a fit of force constants to given forces (10 atoms, 918 three-phonon q-points): 5.5 min on 16 vCPUs (AMD EPYC).", "Together these used 8.5 vCPU-hours."]}}